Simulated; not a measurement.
{"formula": "Fe2Ti3W(PO4)6", "space_group": "P1", "property": "Bader charges", "method": {"name": "r²SCAN+U (U = 2.5 eV on Fe, 1.4 eV on Ti and 3 eV on W), with Bader's analysis of the density", "program": "our DFT code", "known_error": "In our tests on over 100 crystals, our DFT code's and VASP's mean charges of an element differed by 0.01 e in the median, and by about 0.3 e at most, in perchlorates, where our DFT code's match a calculation with all the electrons."}, "notes": ["Sites are numbered by element in the order of the structure's list, and are given only where an element's atoms differ by 0.05 e or more.", "A Bader charge is not an oxidation state: in a salt it's usually smaller, and in an alloy it also counts how the atoms share the space.", "Our own script averages the atoms' charges, and gives any maximum of the density on a bond between two like atoms of a non-metal or metalloid to those atoms.", "The values leave out spin–orbit coupling.", "The remaining notes are on the crystal's structure and ground state.", "The gap in r²SCAN+U may be too narrow, but a U on Mo or W can also open a gap in a crystal that is really a metal.", "The magnetic orders were compared without spin–orbit coupling, which is strong on W, and can change which is lowest.", "r²SCAN+U can choose the wrong magnetic order, or give one to a crystal that really has none.", "With a U, an order of the d orbitals can distort a crystal far more than it really does."], "caution": "The crystal's structure or ground state is in some doubt; see the notes after the results.", "values": {"mean_charges_e": {"Fe": 1.57, "Ti": 2.38, "W": 2.21, "P": 3.9, "O": -1.5}, "charges_of_unlike_sites_e": {"Ti1": 2.19, "Ti2": 2.48, "Ti3": 2.47, "O1": -1.53, "O2": -1.53, "O3": -1.52, "O4": -1.45, "O5": -1.52, "O6": -1.5, "O7": -1.53, "O8": -1.44, "O9": -1.52, "O10": -1.49, "O11": -1.5, "O12": -1.45, "O13": -1.44, "O14": -1.5, "O15": -1.49, "O16": -1.53, "O17": -1.43, "O18": -1.52, "O19": -1.51, "O20": -1.53, "O21": -1.44, "O22": -1.52, "O23": -1.52, "O24": -1.52}, "mean_basin_volumes_Å3": {"Fe": 11.3, "Ti": 7.2, "W": 13.1, "P": 2.8, "O": 15.4}}, "structure": {"cell": {"a": 8.489, "b": 8.571, "c": 8.576, "alpha": 60.68, "beta": 60.95, "gamma": 60.83}, "sites": [["Fe", "1a", 0, 0, 0], ["Fe", "1a", 0.496, 0.4954, 0.497], ["Ti", "1a", 0.1392, 0.1398, 0.1394], ["Ti", "1a", 0.3519, 0.3488, 0.3505], ["Ti", "1a", 0.6425, 0.6435, 0.6447], ["W", "1a", 0.8591, 0.8575, 0.86], ["P", "1a", 0.0479, 0.4542, 0.7437], ["P", "1a", 0.2532, 0.9496, 0.5371], ["P", "1a", 0.4513, 0.7436, 0.045], ["P", "1a", 0.5388, 0.2518, 0.9516], ["P", "1a", 0.7455, 0.0441, 0.4535], ["P", "1a", 0.9478, 0.5341, 0.2549], ["O", "1a", 0.0233, 0.6092, 0.7971], ["O", "1a", 0.0516, 0.264, 0.9047], ["O", "1a", 0.0988, 0.9475, 0.7312], ["O", "1a", 0.1063, 0.4744, 0.3315], ["O", "1a", 0.185, 0.9839, 0.3867], ["O", "1a", 0.2441, 0.4264, 0.5836], ["O", "1a", 0.259, 0.9052, 0.0487], ["O", "1a", 0.329, 0.107, 0.4797], ["O", "1a", 0.3898, 0.181, 0.9851], ["O", "1a", 0.4128, 0.754, 0.5606], ["O", "1a", 0.4231, 0.5827, 0.2379], ["O", "1a", 0.4801, 0.3252, 0.1099], ["O", "1a", 0.507, 0.6789, 0.8803], ["O", "1a", 0.5588, 0.4125, 0.7584], ["O", "1a", 0.5853, 0.2392, 0.4235], ["O", "1a", 0.6063, 0.7982, 0.0222], ["O", "1a", 0.6791, 0.8798, 0.5076], ["O", "1a", 0.7359, 0.097, 0.9497], ["O", "1a", 0.7513, 0.5546, 0.4145], ["O", "1a", 0.7995, 0.0191, 0.6088], ["O", "1a", 0.8831, 0.5086, 0.6765], ["O", "1a", 0.9061, 0.0496, 0.2629], ["O", "1a", 0.9469, 0.7285, 0.1009], ["O", "1a", 0.9818, 0.3856, 0.1852]], "relaxed_in": "r²SCAN+U (U = 2.5 eV on Fe, 1.4 eV on Ti and 3 eV on W)", "starting_structure": "a calculated one from the Materials Project"}, "ground_state": {"method": "r²SCAN+U", "program": "our DFT code", "energy_above_hull_meV_per_atom": 22, "magnetic_order": "ferrimagnetic", "kind_of_order_is_decided_in_this_method": false}, "notes_on_the_results": {"notes": ["The remaining notes are on the crystal's structure and ground state.", "The crystal's structure is within 0.1 Å of space group R3.", "The crystal's relaxation began in space group R3 with 36 atoms in the primitive cell, and didn't keep that symmetry.", "The lowest calculated mixture of competing phases rests on the fitted energy of W, with which that metal's compounds are usually off by 0.1 eV for each of its atoms, and seldom by over 0.3. Alloys and other metal-rich compounds of W are left out in r²SCAN+U, and one of them might lower the mixture.", "The magnetic order is undecided, since the lowest states are too close to rank with confidence."]}, "run_times": {"this_property": ["Our DFT code, r²SCAN+U single point with Bader charges (36 atoms, 144 k-points, spin-polarised): 8.7 min on 16 vCPUs (AMD EPYC)."]}}